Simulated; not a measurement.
{"formula": "SiP2O7", "space_group": "Pa-3", "property": "relaxed structure and ground state", "method": {"name": "PBE", "program": "dft", "in_general": "The crystal is relaxed with density functional theory in a plane-wave PAW code, using PBE, a GGA functional, with spin. DFT starts from a learned potential's guess (PET-MAD or PET-OMat) where that lies near the starting structure, and from the starting structure too where the guess goes far. A few collinear magnetic orders are tried wherever a moment survives, and the relaxation keeps the starting symmetry unless such an order lowers it. All this is at 0 K, for perfectly ordered crystals, without zero-point energy, spin–orbit coupling, a Hubbard U or long-range dispersion forces.", "caveats": ["This is the small average cell, with straight P–O–P links. The real cubic crystal has a cell 27 times as large, in which most are bent."]}, "structure": {"cell": {"a": 7.741}, "sites": [["Si", "4a", 0, 0, 0], ["P", "8c", 0.3808, 0.3808, 0.3808], ["O", "4b", 0.5, 0.5, 0.5], ["O", "24d", 0.061, 0.6947, 0.3977]], "relaxed_in": "PBE", "starting_structure": "a calculated one from the Materials Project", "before_relaxation": {"space_group": "Pa-3", "cell": {"a": 7.734}, "sites": [["Si", "4a", 0, 0, 0], ["P", "8c", 0.381, 0.381, 0.381], ["O", "4b", 0.5, 0.5, 0.5], ["O", "24d", 0.0609, 0.6952, 0.3988]]}}, "values": {"volume_Å3_per_atom": 11.6, "density_g_per_cm3": 2.89, "formation_energy_eV_per_atom": -2.236, "band_gap_eV": 5.44, "least_direct_gap_eV": 5.44, "magnetic_order": "none"}, "notes_on_the_results": {"notes": ["Relaxed SiP₂O₇: space group Pa-3, 40 atoms in the primitive cell, 11.60 Å³ per atom, 2.89 g/cm³", "Neighbours: Si has 6 O at 1.77 Å [SiO₆ octahedron]. P has 4 O (3 at 1.51 and 1 at 1.60 Å). O1 has 2 P at 1.60 Å (180° apart). O2 has 1 P at 1.51 Å and 1 Si at 1.77 Å (P–O–Si 158°).", "Formation energy: −2.236 eV per atom, from Si (space group Fd-3m), black P (space group Cmce; measured enthalpies start from red P or else from white P, which lies higher) and O₂ molecules.", "Magnetism: no moments survive from a start with parallel spins.", "Band gap (PBE): 5.44 eV, direct, at Γ."]}, "run_times": {"this_calculation": ["The learned potential PET-MAD, first guess at the structure, which DFT may not use (40 atoms): 16 s on 4 vCPUs (AMD EPYC).", "PBE single point, 2 runs (40 atoms): 22 s (3×3×3 k-mesh, spin-polarised) and 29 s (5×5×5 k-mesh) on 4 vCPUs (Intel Xeon).", "PBE relaxation (40 atoms, 3×3×3 k-mesh, 7 steps): 13 s on 4 vCPUs (AMD EPYC).", "PBE single point with band energies (40 atoms, 3×3×3 k-mesh, bands at 22 k-points): 9 s on 16 vCPUs (AMD EPYC).", "PBE single point with band energies (40 atoms, 3×3×3 k-mesh, bands at 2 k-points): 6 s on 4 vCPUs (AMD EPYC).", "Together these used 8.1 vCPU-minutes."]}}